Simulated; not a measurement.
{"formula": "MnNbO3", "space_group": "P-1", "property": "lattice thermal conductivity", "of": {"temperature_K": 300}, "method": {"name": "the phonons' Boltzmann equation with three-phonon, four-phonon and isotope scattering but none by spins, and wave-like tunnelling between branches, on forces from r²SCAN+U", "program": "The DFT code, phono3py 4.13 and FourPhonon 1.3, with our own scripts for the force constants", "known_error": "In our test of r²SCAN near 300 K on 44 crystals that are bonded in three dimensions, it lay typically 13% above single crystals' measured values and 50% above polycrystals', and one in ten was off by a factor of 2. None of those was a metal or a magnet, or held hydrogen."}, "notes": ["The crystal is taken as perfectly ordered, and any mixing of its elements on one kind of site, as in a solid solution, would usually lower the conductivity, and greatly if their masses differ widely.", "The conductivity is a mean over directions, for the perfect lattice as it is at 0 K, whether or not that survives to this temperature.", "The force constants were fitted to the forces in 142 randomly displaced supercells, with Born charges found by perturbation theory with PBEsol+U, on the crystal as relaxed in that, with a U of 3.9 eV on Mn.", "The forces are those of the antiferromagnetic state that was calculated, at 0 K. Heat that the spins carry is left out, and so is their scattering of phonons. That scattering would lower the lattice's part, above all where the spins are disordered. In our test at 300 K, MnF₂, MnO and MnTe, and NiO and Fe₂O₃ with a U, came out at 0.7 to 1.4 times their measured conductivities, but Cr₂O₃ at 3.4 times.", "The strongest bonds set the cubic forces' share, which says little of a loosely held atom.", "The carriers' medians are weighted by the heat that each mode carries, and that of the free path needn't be the product of the other two. These medians follow whichever modes still carry the heat, so more scattering can raise them.", "Branches are counted from the lowest at each wavevector.", "The phonons' mesh has 891 wavevectors, and a listed mode's share of the heat is that of all its equivalent wavevectors together. The modes nearest Γ also stand for the longer waves that the mesh misses, so their shares, and those of the lowest frequencies, depend on the mesh.", "Tunnelling between branches is in the conductivity, and is left out of the shares of the heat and of the medians.", "The heat capacity and the diffusivity too are the vibrations' alone.", "Wavevectors q are in the reciprocal axes of the conventional cell.", "The remaining notes are on the crystal's structure and ground state.", "In our tests on oxides, the gap in r²SCAN with a U missed measured ones by 0.5 eV on average, and was about as often too wide as too narrow.", "r²SCAN+U can choose the wrong magnetic order, or give one to a crystal that really has none."], "structure": {"cell": {"a": 5.137, "b": 5.236, "c": 5.702, "alpha": 66.43, "beta": 64.26, "gamma": 61.34}, "sites": [["Mn", "2i", 0.1391, 0.1501, 0.0726], ["Nb", "2i", 0.3667, 0.3608, 0.4639], ["O", "2i", 0.0463, 0.4727, 0.2626], ["O", "2i", 0.2795, 0.9327, 0.7204], ["O", "2i", 0.4455, 0.7447, 0.2351]], "relaxed_in": "r²SCAN+U (U = 1.7 eV on Mn)", "starting_structure": "a calculated one from the Open Quantum Materials Database"}, "values": {"conductivity_W_per_m_K": 6.9, "conductivity_by_axis_W_per_m_K": {"a": 7.2, "b": 7.4, "c": 6.0}, "principal_conductivities_W_per_m_K": [5.9, 7.0, 7.7], "isotopically_pure_conductivity_W_per_m_K": 6.9, "conductivity_in_100_nm_grains_W_per_m_K": 4.5, "conductivity_by_axis_within_one_100_nm_grain_W_per_m_K": {"a": 4.8, "b": 4.9, "c": 3.9}, "frequency_below_which_heat_is_carried_in_100_nm_grains_cm-1": {"50%": 89, "90%": 249}, "percent_of_heat_by_the_lowest_three_branches_in_100_nm_grains": 72, "lattice_thermal_diffusivity_mm2_per_s": 2.5, "isochoric_heat_capacity_MJ_per_m3_K": 2.77, "heat_carriers": {"median_free_path_nm": 40, "median_speed_km_per_s": 3.3, "median_lifetime_ps": 10, "percent_of_heat_capacity_that_carries_half_the_heat": 0.68}, "frequency_below_which_heat_is_carried_cm-1": {"50%": 67, "90%": 193}, "percent_of_heat_by_frequency_cm-1": {"0 to 50": 32, "50 to 100": 41, "100 to 150": 12, "150 to 200": 6, "200 to 250": 3, "250 to 300": 1, "over 300": 5}, "percent_of_heat_by_branch": {"1": 20, "2": 35, "3": 26, "4": 2, "5": 2, "6": 2, "7 to 30": 12}, "modes_that_carry_the_most_heat": [{"branch": 3, "at": "q = (1/11, 0, 0)", "equivalent_wavevectors": 2, "frequency_cm-1": 49, "speed_km_per_s": 7.0, "lifetime_ps": 35, "percent_of_heat": 3.4}, {"branch": 3, "at": "q = (0, 0, 1/9)", "equivalent_wavevectors": 2, "frequency_cm-1": 48, "speed_km_per_s": 6.4, "lifetime_ps": 36, "percent_of_heat": 3.2}, {"branch": 3, "at": "q = (0, 1/9, 0)", "equivalent_wavevectors": 2, "frequency_cm-1": 61, "speed_km_per_s": 7.2, "lifetime_ps": 27, "percent_of_heat": 3.1}, {"branch": 2, "at": "q = (1/11, 1/9, 0)", "equivalent_wavevectors": 2, "frequency_cm-1": 33, "speed_km_per_s": 3.8, "lifetime_ps": 68, "percent_of_heat": 2.1}, {"branch": 2, "at": "q = (1/11, 0, 1/9)", "equivalent_wavevectors": 2, "frequency_cm-1": 34, "speed_km_per_s": 3.8, "lifetime_ps": 62, "percent_of_heat": 1.9}, {"branch": 3, "at": "q = (1/11, 1/9, 1/9)", "equivalent_wavevectors": 2, "frequency_cm-1": 55, "speed_km_per_s": 6.5, "lifetime_ps": 18, "percent_of_heat": 1.7}, {"branch": 2, "at": "q = (1/11, 1/9, 1/9)", "equivalent_wavevectors": 2, "frequency_cm-1": 30, "speed_km_per_s": 3.5, "lifetime_ps": 59, "percent_of_heat": 1.7}, {"branch": 1, "at": "q = (1/11, 0, 1/9)", "equivalent_wavevectors": 2, "frequency_cm-1": 29, "speed_km_per_s": 3.3, "lifetime_ps": 74, "percent_of_heat": 1.6}], "heat_capacity_weighted_anharmonic_linewidth_percent_of_frequency": 2.4, "cubic_forces_at_classical_thermal_displacements_percent_of_harmonic": 16, "four_phonon_percent_of_heat_carrying_phonons_scattering": 7, "tunnelling_percent_of_conductivity": 5}, "ground_state": {"method": "r²SCAN+U", "program": "dft", "energy_above_hull_meV_per_atom": 43, "magnetic_order": "antiferromagnetic"}, "notes_on_the_results": {"notes": ["The direction of the lowest principal value lies 19° from c.", "The conductivity would be 7% higher without four-phonon scattering, and unchanged in the relaxation-time approximation.", "Our own correction for the longest sound waves, which phono3py's mesh samples poorly, gives 15% of the conductivity.", "The grains' walls are taken to scatter every phonon. The conductivity in grains includes 0.34 W/(m K) of tunnelling, which was calculated again with the walls' scattering added to the modes' widths. The values by axis within one grain include tunnelling.", "Tunnelling isn't calculated again for the mean values without four-phonon scattering and with one isotope of each element, but is held at 0.34 W/(m K).", "By the fitted force constants, the lowest optical mode at Γ is 157 cm⁻¹, moving the atoms mostly along c, with 83% of its kinetic energy on Mn and 14% on Nb; and the lowest mode of the waves that double the cell, at q = (0, 0, 1/2), is 74 cm⁻¹, moving the atoms mostly along b, with 64% of its kinetic energy on Nb, 23% on O and 14% on Mn. A mode can be low because its atoms are heavy, so these shares needn't show which atom is held most loosely.", "A separate calculation of its harmonic spectrum, by frozen waves, found no imaginary mode at its own wavevectors.", "The remaining notes are on the crystal's structure and ground state.", "The crystal's relaxation began in space group R-3 with 10 atoms in the primitive cell, and didn't keep that symmetry."]}, "run_times": {"this_property": ["Drawing of randomly displaced supercells: 3 s on 4 vCPUs (AMD EPYC).", "r²SCAN+U single point, 144 runs (spin-polarised): from 9 s (30 atoms, 18 k-points) to 37 s (50 atoms, 16 k-points) on 16 vCPUs, summing to 46 min.", "r²SCAN+U single point, 2 runs (30 atoms, 12 k-points, spin-polarised): 31 s each on 4 vCPUs (AMD EPYC).", "PBEsol+U single point (10 atoms, 100 k-points, spin-polarised): 16 s on 4 vCPUs (AMD EPYC).", "PBEsol+U single point, 2 runs (10 atoms, spin-polarised): 17 s (384 k-points) and 17 s (392 k-points) on 16 vCPUs (AMD EPYC).", "PBEsol+U relaxation (10 atoms, 180 k-points, spin-polarised, 8 steps): 23 s on 16 vCPUs (AMD EPYC).", "PBEsol+U single point with band energies, 3 runs (10 atoms, 392 k-points, spin-polarised): from 14 s (bands at 15 k-points) to 31 s (bands at 546 k-points) on 16 vCPUs (AMD EPYC), summing to 68 s.", "PBEsol+U DFPT permittivity and Born charges with their ground state (10 atoms, 392 k-points, further k-points of its own for the field's response, spin-polarised): 2.5 min on 16 vCPUs (AMD EPYC).", "phono3py and FourPhonon, phonon Boltzmann transport with three-phonon scattering and randomly sampled four-phonon processes, after a fit of force constants to given forces (10 atoms, 891 three-phonon q-points): 9.7 min on 16 vCPUs (AMD EPYC).", "Together these used 16 vCPU-hours."]}}